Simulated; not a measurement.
{"formula": "CaPdTeO6", "space_group": "P-31c", "property": "surface energy and band edges", "of": {"face": "(1 0 -1 2)", "termination": "2 O, with 2 O at 0.21 Å and PdTe at 0.61 Å beneath it as cut"}, "method": {"name": "r²SCAN on a slab, with HSE06 for the band edges that are marked so", "program": "dft", "known_error": "In our tests on ten faces, ionisation energies were on average 0.4 eV off in HSE06 and 0.8 in r²SCAN, and up to 1.1 and 1.7 too low (MgO), and seven faces' affinities 0.3 and 0.4 eV off on average, and up to 0.9 and 1.2; the surface energy is untested."}, "notes": ["The band edges are the crystal's own, and leave out the face's states in the gap.", "The cut breaks 5.7 Ca–O (2.37 Å), 2.9 Pd–O (2.00 Å) and 2.9 Te–O (1.94 Å) bonds per nm², for the two new faces together.", "The slab is bare and stoichiometric. A learned potential (PET-OMat) chose its cut and starting positions, from which r²SCAN relaxed it, with its middle held. A reconstruction may have been missed.", "The values leave out spin–orbit coupling.", "The remaining notes are on the crystal's structure and ground state.", "In our tests on compounds of Rh, Ir, Pd, Pt or Au with oxygen or a halogen, the gap in r²SCAN was typically 30 to 50% narrower than HSE06's, which may itself be too wide."], "values": {"surface_energy_J_per_m2": 1.19, "ionisation_energy_eV": 7.36, "electron_affinity_eV": 5.13, "ionisation_energy_hse06_eV": 8.35, "electron_affinity_hse06_eV": 4.75, "gap_at_face_eV": 0.64, "filled_surface_states_above_valence_top_eV": 1.33, "empty_surface_states_below_conduction_bottom_eV": 0.27, "tensile_surface_stress_averaged_over_directions_N_per_m": 0.7, "outer_atoms_move_out_from_slab_middle_A": {"O": 0.0}}, "structure": {"cell": {"a": 5.162, "c": 10.092}, "sites": [["Ca", "2b", 0, 0, 0], ["Pd", "2c", "1/3", "2/3", 0.25], ["Te", "2d", "2/3", "1/3", 0.25], ["O", "12i", 0.0092, 0.3695, 0.6432]], "relaxed_in": "r²SCAN", "starting_structure": "a calculated one from the Alexandria database", "slab": {"atoms": 108, "thickness_A": 20.1, "surface_cell": {"a": 5.16, "b": 13.48, "gamma": 90.0}}}, "ground_state": {"method": "r²SCAN", "program": "dft", "energy_above_hull_meV_per_atom": 0, "magnetic_order": "none"}, "run_times": {"this_property": ["The learned potential PET-OMat, first guess at the structure, which DFT may not use (18 atoms): 10 s on 4 vCPUs (Intel Xeon).", "The learned potential PET-OMat, screening and relaxations of candidate slabs, 3 runs (at most 128 atoms): from 1.8 min (1 face) to 13 min (13 faces) on 16 vCPUs (AMD EPYC), summing to 17 min.", "r²SCAN relaxation in a fixed cell, 7 runs (cell with vacuum): from 29 s (54 atoms, 8 k-points, 5 steps) to 99 s (90 atoms, 28 k-points, 5 steps) on 16 vCPUs, summing to 7.3 min.", "r²SCAN single point, 2 runs (72 atoms, cell with vacuum): 4 s (12 k-points) and 4 s (18 k-points) on one H100 GPU.", "r²SCAN single point, 2 runs: 26 s (36 atoms, 36 k-points) and 31 s (18 atoms, 198 k-points) on 4 vCPUs.", "r²SCAN single point, 8 runs: from 14 s (54 atoms, 8 k-points, cell with vacuum) to 2.7 min (90 atoms, 66 k-points, cell with vacuum) on 16 vCPUs (AMD EPYC), summing to 8.5 min.", "r²SCAN single point with band energies, 3 runs (cell with vacuum): from 1.8 min (108 atoms, 12 k-points, bands at 29 k-points) to 3.4 min (90 atoms, 66 k-points, bands at 22 k-points) on 16 vCPUs (AMD EPYC), summing to 7.7 min.", "r²SCAN single point with band energies, 2 runs (18 atoms, bands at 1 k-point): 6 s (32 k-points) and 7 s (48 k-points) on 4 vCPUs (AMD EPYC).", "HSE06 single point with band energies (18 atoms, 48 k-points, bands at 3 k-points): 27 s on 16 vCPUs (AMD EPYC).", "HSE06 single point, 3 runs (cell with vacuum): from 2.3 min (54 atoms, 8 k-points) to 5.4 min (72 atoms, 8 k-points) on 16 vCPUs (AMD EPYC), summing to 10 min.", "Together these used 14 vCPU-hours and 8 s of an H100.", "These runs were for 3 cuts of its faces together."]}}